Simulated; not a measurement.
{"series": "the step the N vacancy + H₂ → 2 H on its cations, in a cell of charge +1, at the N vacancy of amorphous Si₃N₄ in a stack of Si₃N₄ on the polar faces of Al₀.₂₅Ga₀.₇₅N, by its depth at interface 1, the metal face, (0001), of Al₀.₂₅Ga₀.₇₅N under Si₃N₄", "what_changes": "its depth, and with it the local bonds and strain, which differ from site to site", "about": "These values are gathered from the members' own records, and the series may have further members that aren't given here. A pair of members is compared in the methods that have both. The methods disagree on it if two put it in opposite orders, each by more than any stated margin, and it's otherwise too close to tell if one is within that margin. Signs are counted likewise. A percentage is null where the mean size is within the margin. Agreement between methods doesn't show that they're right.", "quantities": [{"quantity": "the barrier from the start, in eV", "methods_and_checks": ["Plane-wave PAW DFT, with waves that fade out about a cutoff of 510 eV and end at 561, the one k-point (¼, ¼, ¼) and 0.01 eV of Gaussian smearing. A learned potential proposed each route, and r²SCAN and HSE06 each relaxed its ends and its elastic band, unless a member's note says otherwise. The other hybrids are single points on HSE06's path, and the other functionals on r²SCAN's. Each member has its own lowest route, so the partner atoms can differ, as well as what the series changes. A route has a start and an end. Each is this route's own local minimum, with the reactants or the products side by side, and their lowest form can lie well under it. Against 10 measured activation energies of H₂'s reaction with dangling bonds and of the H's loss, with zero-point terms, HSE06 was 0.35 eV off on average (16% of their size). That missed our marks, but beat predicting no change between like cases. The others' mean misses were: HISS 0.36 eV (17%), r²SCAN 0.39 eV (18%). At the Si and Ge of a channel, its barriers counted from H₂ in the gas were on average 0.33 eV too low (21%), and its energies to free an H atom 0.48 eV too high (18%). Some of the measured barriers count from H₂ dissolved in the oxide, which could move that first error by 0.1 eV (6%) either way. Those are all in Si, SiGe, SiC or SiO₂, and no other material's, passivant's or step's energy was checked."], "members": [{"member": "at a depth of 1.2 Å (N253, which was bonded to two Si and one Ga)", "HSE06": 0.5, "HISS": 0.49, "r²SCAN": 0.53}, {"member": "at a depth of 1.5 Å (N240, which was bonded to two Si and one Ga)", "note": "In HSE06 and r²SCAN the step between the relaxed ends differs from its name, as Si218–Si229 also breaks and Si229–H294 also forms.", "HSE06": 0.67, "HISS": 0.74, "r²SCAN": 0.54}, {"member": "at a depth of 3.4 Å (N262, which was bonded to three Si)", "HSE06": 0.78, "HISS": 0.8, "r²SCAN": 0.76}], "agreement": {"margin": 0.05, "all methods": {"on_each_member's_sign": {"agree": 3, "disagree": 0}, "on_each_pair's_order": {"agree": 2, "disagree": 0, "too_close_to_tell": 1}}, "HISS against HSE06": {"on_each_member's_sign": {"agree": 3, "disagree": 0}, "on_each_pair's_order": {"agree": 3, "disagree": 0}, "mean_difference": 0.0267, "mean_absolute_difference_as_percent_of_the_mean_size": 5.1, "mean_absolute_difference_in_changes_between_members_as_percent_of_their_mean_size": 28.6}, "r²SCAN against HSE06": {"on_each_member's_sign": {"agree": 3, "disagree": 0}, "on_each_pair's_order": {"agree": 2, "disagree": 0, "too_close_to_tell": 1}, "mean_difference": -0.04, "mean_absolute_difference_as_percent_of_the_mean_size": 9.2, "mean_absolute_difference_in_changes_between_members_as_percent_of_their_mean_size": 57.1}}}, {"quantity": "the reverse barrier, in eV", "methods_and_checks": ["Plane-wave PAW DFT, with waves that fade out about a cutoff of 510 eV and end at 561, the one k-point (¼, ¼, ¼) and 0.01 eV of Gaussian smearing. A learned potential proposed each route, and r²SCAN and HSE06 each relaxed its ends and its elastic band, unless a member's note says otherwise. The other hybrids are single points on HSE06's path, and the other functionals on r²SCAN's. Each member has its own lowest route, so the partner atoms can differ, as well as what the series changes. A route has a start and an end. Each is this route's own local minimum, with the reactants or the products side by side, and their lowest form can lie well under it. Against 10 measured activation energies of H₂'s reaction with dangling bonds and of the H's loss, with zero-point terms, HSE06 was 0.35 eV off on average (16% of their size). That missed our marks, but beat predicting no change between like cases. The others' mean misses were: HISS 0.36 eV (17%), r²SCAN 0.39 eV (18%). At the Si and Ge of a channel, its barriers counted from H₂ in the gas were on average 0.33 eV too low (21%), and its energies to free an H atom 0.48 eV too high (18%). Some of the measured barriers count from H₂ dissolved in the oxide, which could move that first error by 0.1 eV (6%) either way. Those are all in Si, SiGe, SiC or SiO₂, and no other material's, passivant's or step's energy was checked."], "members": [{"member": "at a depth of 1.2 Å (N253, which was bonded to two Si and one Ga)", "HSE06": 2.31, "HISS": 2.55, "r²SCAN": 2.28}, {"member": "at a depth of 1.5 Å (N240, which was bonded to two Si and one Ga)", "note": "In HSE06 and r²SCAN the step between the relaxed ends differs from its name, as Si218–Si229 also breaks and Si229–H294 also forms.", "HSE06": 1.01, "HISS": 1.09, "r²SCAN": 1.0}, {"member": "at a depth of 3.4 Å (N262, which was bonded to three Si)", "HSE06": 1.7, "HISS": 1.87, "r²SCAN": 1.67}], "agreement": {"margin": 0.05, "all methods": {"on_each_member's_sign": {"agree": 3, "disagree": 0}, "on_each_pair's_order": {"agree": 3, "disagree": 0}}, "HISS against HSE06": {"on_each_member's_sign": {"agree": 3, "disagree": 0}, "on_each_pair's_order": {"agree": 3, "disagree": 0}, "mean_difference": 0.163, "mean_absolute_difference_as_percent_of_the_mean_size": 9.8, "mean_absolute_difference_in_changes_between_members_as_percent_of_their_mean_size": 12.3}, "r²SCAN against HSE06": {"on_each_member's_sign": {"agree": 3, "disagree": 0}, "on_each_pair's_order": {"agree": 3, "disagree": 0}, "mean_difference": -0.0233, "mean_absolute_difference_as_percent_of_the_mean_size": 1.4, "mean_absolute_difference_in_changes_between_members_as_percent_of_their_mean_size": 1.5}}}, {"quantity": "the reaction energy, in eV", "methods_and_checks": ["Plane-wave PAW DFT, with waves that fade out about a cutoff of 510 eV and end at 561, the one k-point (¼, ¼, ¼) and 0.01 eV of Gaussian smearing. A learned potential proposed each route, and r²SCAN and HSE06 each relaxed its ends and its elastic band, unless a member's note says otherwise. The other hybrids are single points on HSE06's path, and the other functionals on r²SCAN's. Each member has its own lowest route, so the partner atoms can differ, as well as what the series changes. A route has a start and an end. Each is this route's own local minimum, with the reactants or the products side by side, and their lowest form can lie well under it. Against 10 measured activation energies of H₂'s reaction with dangling bonds and of the H's loss, with zero-point terms, HSE06 was 0.35 eV off on average (16% of their size). That missed our marks, but beat predicting no change between like cases. The others' mean misses were: HISS 0.36 eV (17%), r²SCAN 0.39 eV (18%). At the Si and Ge of a channel, its barriers counted from H₂ in the gas were on average 0.33 eV too low (21%), and its energies to free an H atom 0.48 eV too high (18%). Some of the measured barriers count from H₂ dissolved in the oxide, which could move that first error by 0.1 eV (6%) either way. Those are all in Si, SiGe, SiC or SiO₂, and no other material's, passivant's or step's energy was checked."], "members": [{"member": "at a depth of 1.2 Å (N253, which was bonded to two Si and one Ga)", "HSE06": -1.81, "HISS": -2.07, "r²SCAN": -1.75}, {"member": "at a depth of 1.5 Å (N240, which was bonded to two Si and one Ga)", "note": "In HSE06 and r²SCAN the step between the relaxed ends differs from its name, as Si218–Si229 also breaks and Si229–H294 also forms.", "HSE06": -0.35, "HISS": -0.34, "r²SCAN": -0.46}, {"member": "at a depth of 3.4 Å (N262, which was bonded to three Si)", "HSE06": -0.92, "HISS": -1.08, "r²SCAN": -0.91}], "agreement": {"margin": 0.05, "all methods": {"on_each_member's_sign": {"agree": 3, "disagree": 0}, "on_each_pair's_order": {"agree": 3, "disagree": 0}}, "HISS against HSE06": {"on_each_member's_sign": {"agree": 3, "disagree": 0}, "on_each_pair's_order": {"agree": 3, "disagree": 0}, "mean_difference": -0.137, "mean_absolute_difference_as_percent_of_the_mean_size": 14.0, "mean_absolute_difference_in_changes_between_members_as_percent_of_their_mean_size": 18.5}, "r²SCAN against HSE06": {"on_each_member's_sign": {"agree": 3, "disagree": 0}, "on_each_pair's_order": {"agree": 3, "disagree": 0}, "mean_difference": -0.0133, "mean_absolute_difference_as_percent_of_the_mean_size": 5.8, "mean_absolute_difference_in_changes_between_members_as_percent_of_their_mean_size": 11.6}}}]}